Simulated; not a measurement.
{"formula": "Ca2MnGeO6", "space_group": "P2_1/c", "property": "phonon spectrum", "method": {"name": "harmonic phonons by finite displacements in r²SCAN+U", "program": "The DFT code for the forces and phonopy 4.13 for the interpolation, with our own scripts for the force constants and sums", "known_error": "In our tests of r²SCAN on magnetic insulators, mostly with a U, the highest optical frequency at Γ, without any longitudinal shift, was typically 1% from the measured one and at worst 35% (17 crystals), and the entropy, which lacks the spins' part, up to 22% too low (4)."}, "notes": ["The force constants are from frozen waves at 8 distinct wavevectors, on a superlattice that is at least 10 Å across.", "The LO–TO splitting is from Born charges and ε∞ found by perturbation theory with PBEsol+U, on the crystal as relaxed in PBEsol+U, with a U of 3.9 eV on Mn, so the longitudinal modes and the highest frequency are less sure than the rest.", "The sums over the modes are given whether or not the crystal survives to each temperature, and leave out anharmonicity, thermal expansion and the spins' part.", "An instability between the calculated wavevectors could be missed, as could a weak one to a uniform strain.", "The Debye temperature is that of a Debye spectrum with the same mean frequency, and can lie far from the usual one, which rests on the sound waves.", "The dispersion's lines are in the reciprocal axes of the conventional cell, and run from Γ up to the wave that doubles the primitive cell. A point with * is interpolated, which is least sure for the lowest branches, and can make a real mode imaginary. At ζ = 0 the longitudinal modes have their shift for that direction.", "Wavevectors q are in the reciprocal axes of the conventional cell.", "The remaining notes are on the crystal's structure and ground state.", "In our tests on oxides, the gap in r²SCAN with a U missed measured ones by 0.5 eV on average, and was about as often too wide as too narrow.", "r²SCAN+U can choose the wrong magnetic order, or give one to a crystal that really has none."], "structure": {"cell": {"a": 5.261, "b": 5.289, "c": 9.114, "beta": 125.23}, "sites": [["Ca", "4e", 0.2428, 0.0369, 0.75], ["Mn", "2a", 0, 0, 0], ["Ge", "2d", 0.5, 0, 0.5], ["O", "4e", 0.1775, 0.2125, 0.4638], ["O", "4e", 0.2518, 0.7146, 0.4635], ["O", "4e", 0.3209, 0.0124, 0.251]], "relaxed_in": "r²SCAN+U (U = 1.7 eV on Mn)", "starting_structure": "a calculated one from the Alexandria database"}, "values": {"has_imaginary_modes": false, "highest_frequency_cm-1": 780, "optical_frequencies_at_gamma_cm-1": [148, 157, 168, 176, 179, 185, 185, 192, 192, 200, 222, 223, 230, 237, 238, 246, 259, 267, 271, 278, 281, 283, 285, 289, 312, 328, 335, 339, 342, 350, 367, 379, 381, 396, 405, 413, 415, 424, 446, 453, 470, 479, 487, 503, 508, 524, 526, 531, 576, 586, 600, 606, 616, 625, 700, 748, 776], "frequencies_at_zone_boundary_cm-1": {"q = (0, 0, 1/2)": [104, 104, 108, 108, 166, 166, 177, 177, 186, 186, 196, 196, 211, 211, 227, 227, 244, 244, 247, 247, 257, 257, 281, 281, 292, 292, 313, 313, 318, 318, 350, 350, 373, 373, 380, 380, 405, 405, 413, 413, 444, 444, 475, 475, 491, 491, 497, 497, 526, 526, 561, 561, 590, 590, 616, 616, 729, 729, 769, 769], "q = (1/2, 1/2, 1/2)": [117, 117, 145, 145, 157, 157, 182, 182, 187, 187, 190, 190, 195, 195, 212, 212, 221, 221, 278, 278, 280, 280, 288, 288, 294, 294, 308, 308, 337, 337, 348, 348, 368, 368, 396, 396, 407, 407, 415, 415, 444, 444, 465, 465, 501, 501, 509, 509, 532, 532, 576, 576, 602, 602, 606, 606, 695, 695, 751, 751], "q = (1/2, 0, 0)": [118, 118, 139, 142, 144, 145, 167, 177, 179, 187, 191, 199, 226, 233, 235, 236, 246, 250, 251, 252, 269, 273, 280, 281, 293, 308, 313, 316, 319, 338, 355, 370, 371, 375, 385, 385, 390, 399, 403, 404, 424, 436, 438, 439, 474, 484, 487, 510, 522, 526, 528, 531, 599, 609, 616, 623, 746, 748, 777, 779], "q = (1/2, 0, 1/2)": [118, 118, 139, 139, 150, 150, 168, 168, 185, 185, 203, 203, 222, 222, 233, 233, 237, 237, 247, 247, 261, 261, 282, 282, 299, 299, 310, 310, 345, 345, 349, 349, 368, 368, 392, 392, 398, 398, 415, 415, 430, 430, 445, 445, 484, 484, 514, 514, 519, 519, 557, 557, 605, 605, 606, 606, 735, 735, 770, 770], "q = (0, 1/2, 1/2)": [125, 125, 127, 127, 149, 149, 155, 155, 183, 183, 192, 192, 238, 238, 239, 239, 256, 256, 265, 265, 280, 280, 302, 302, 303, 303, 319, 319, 321, 321, 351, 351, 360, 360, 378, 378, 407, 407, 418, 418, 437, 437, 442, 442, 478, 478, 500, 500, 502, 502, 517, 517, 614, 614, 622, 622, 743, 743, 777, 777], "q = (0, 1/2, 0)": [126, 126, 144, 144, 151, 151, 166, 166, 172, 172, 204, 204, 209, 209, 238, 238, 241, 241, 262, 262, 271, 271, 288, 288, 302, 302, 326, 326, 339, 339, 354, 354, 367, 367, 376, 376, 389, 389, 431, 431, 443, 443, 456, 456, 478, 478, 494, 494, 516, 516, 551, 551, 601, 601, 621, 621, 731, 731, 768, 768], "q = (1/2, 1/2, 0)": [140, 140, 146, 146, 151, 151, 154, 154, 180, 180, 185, 185, 213, 213, 217, 217, 252, 252, 259, 259, 274, 274, 276, 276, 322, 322, 328, 328, 337, 337, 346, 346, 376, 376, 391, 391, 396, 396, 418, 418, 439, 439, 453, 453, 499, 499, 504, 504, 523, 523, 577, 577, 585, 585, 608, 608, 722, 722, 754, 754]}, "dispersion_cm-1": {"(ζ, 0, 0)": {"ζ = 0": [0, 0, 0, 148, 157, 169, 176, 179, 185, 186, 192, 192, 200, 222, 226, 230, 238, 240, 246, 259, 267, 271, 278, 283, 283, 289, 312, 318, 328, 339, 342, 344, 367, 379, 381, 382, 396, 405, 415, 417, 446, 453, 470, 479, 487, 503, 508, 511, 524, 526, 531, 578, 586, 601, 606, 620, 700, 716, 748, 776], "ζ = 1/4*": [71, 86, 141, 143, 155, 163, 166, 172, 184, 192, 198, 205, 205, 210, 217, 228, 236, 240, 250, 252, 266, 272, 280, 280, 290, 303, 315, 315, 330, 345, 351, 352, 370, 372, 376, 379, 394, 407, 410, 414, 435, 435, 454, 470, 492, 502, 504, 508, 512, 520, 525, 567, 597, 600, 606, 615, 724, 735, 763, 776], "ζ = 1/2": [118, 118, 139, 142, 144, 145, 167, 177, 179, 187, 191, 199, 226, 233, 235, 236, 246, 250, 251, 252, 269, 273, 280, 281, 293, 308, 313, 316, 319, 338, 355, 370, 371, 375, 385, 385, 390, 399, 403, 404, 424, 436, 438, 439, 474, 484, 487, 510, 522, 526, 528, 531, 599, 609, 616, 623, 746, 748, 777, 779]}, "(0, ζ, 0)": {"ζ = 0": [0, 0, 0, 149, 157, 168, 179, 181, 185, 185, 192, 192, 201, 222, 223, 230, 237, 241, 246, 259, 267, 277, 279, 281, 285, 289, 308, 312, 335, 339, 342, 350, 358, 376, 381, 396, 401, 413, 415, 424, 447, 449, 453, 475, 479, 487, 508, 514, 524, 526, 531, 576, 594, 605, 616, 625, 700, 707, 748, 776], "ζ = 1/4*": [68, 81, 113, 147, 157, 162, 167, 176, 187, 190, 199, 207, 209, 211, 216, 226, 230, 235, 254, 262, 264, 273, 280, 283, 305, 310, 313, 326, 330, 339, 345, 356, 363, 375, 376, 381, 393, 407, 416, 427, 442, 454, 465, 468, 470, 481, 503, 507, 513, 521, 535, 568, 594, 611, 614, 624, 715, 718, 756, 776], "ζ = 1/2": [126, 126, 144, 144, 151, 151, 166, 166, 172, 172, 204, 204, 209, 209, 238, 238, 241, 241, 262, 262, 271, 271, 288, 288, 302, 302, 326, 326, 339, 339, 354, 354, 367, 367, 376, 376, 389, 389, 431, 431, 443, 443, 456, 456, 478, 478, 494, 494, 516, 516, 551, 551, 601, 601, 621, 621, 731, 731, 768, 768]}, "(0, 0, ζ)": {"ζ = 0": [0, 0, 0, 148, 157, 168, 176, 179, 185, 187, 192, 192, 200, 222, 230, 232, 237, 238, 246, 259, 267, 271, 278, 282, 283, 289, 312, 318, 328, 339, 342, 349, 367, 379, 381, 382, 396, 405, 414, 424, 445, 453, 470, 479, 487, 492, 503, 508, 524, 526, 531, 579, 586, 601, 606, 625, 700, 719, 748, 776], "ζ = 1/4*": [55, 58, 91, 139, 144, 171, 176, 178, 181, 189, 192, 201, 213, 223, 229, 235, 237, 238, 240, 253, 262, 274, 280, 284, 287, 287, 292, 317, 321, 338, 348, 361, 363, 373, 379, 388, 395, 408, 409, 420, 443, 449, 472, 482, 485, 490, 497, 505, 524, 529, 539, 579, 583, 598, 608, 622, 714, 725, 756, 776], "ζ = 1/2": [104, 104, 108, 108, 166, 166, 177, 177, 186, 186, 196, 196, 211, 211, 227, 227, 244, 244, 247, 247, 257, 257, 281, 281, 292, 292, 313, 313, 318, 318, 350, 350, 373, 373, 380, 380, 405, 405, 413, 413, 444, 444, 475, 475, 491, 491, 497, 497, 526, 526, 561, 561, 590, 590, 616, 616, 729, 729, 769, 769]}}, "density_of_states": {"bin_width_cm-1": 40, "percent_of_modes": [0, 0, 2, 7, 9, 10, 9, 8, 8, 9, 7, 5, 8, 4, 3, 5, 0, 1, 3, 3]}, "mean_frequency_cm-1": 366, "mean_frequency_by_element_cm-1": {"Ca": 226, "Mn": 335, "Ge": 268, "O": 434}, "debye_temperature_of_the_mean_frequency_K": 702, "widest_gap_cm-1": 69, "branch_groups": [{"branches": 56, "range_cm-1": [0, 626], "kinetic_energy_percent": {"O": 58, "Ca": 21, "Ge": 11, "Mn": 11}}, {"branches": 4, "range_cm-1": [695, 780], "kinetic_energy_percent": {"O": 94}}], "zero_point_energy_meV_per_atom": 68.1, "vibrational_free_energy_meV_per_atom": {"50 K": 68, "100 K": 67, "200 K": 60, "298 K": 46, "600 K": -32, "1000 K": -193}, "vibrational_entropy_J_per_K_mol_atoms": {"50 K": 0.5, "100 K": 3.0, "200 K": 10.3, "298 K": 17.1, "600 K": 32.1, "1000 K": 44.2}, "isochoric_heat_capacity_J_per_K_mol_atoms": {"50 K": 1.5, "100 K": 6.5, "200 K": 14.8, "298 K": 19.0, "600 K": 23.1, "1000 K": 24.3}, "isochoric_specific_heat_at_298_K_J_per_g_K": 0.626, "mean_on_site_force_constant_N_per_m": {"Ca": 139, "Mn": 416, "Ge": 362, "O": 204}, "rms_displacement_along_one_axis_at_298_K_Å": {"Ca": 0.075, "Mn": 0.051, "Ge": 0.052, "O": 0.074}, "rms_displacement_along_one_axis_at_0_K_Å": {"Ca": 0.046, "Mn": 0.033, "Ge": 0.032, "O": 0.054}, "rms_displacement_by_axis_at_298_K_Å": {"Ca": {"a": 0.074, "b": 0.077, "c": 0.075}, "Mn": {"a": 0.051, "b": 0.051, "c": 0.051}, "Ge": {"a": 0.053, "b": 0.052, "c": 0.053}, "O": {"a": 0.072, "b": 0.076, "c": 0.074}}}, "ground_state": {"method": "r²SCAN+U", "program": "dft", "energy_above_hull_meV_per_atom": 50, "magnetic_order": "ferromagnetic"}, "notes_on_the_results": {"notes": ["The optical frequencies at Γ are without the shift of the longitudinal modes, which takes none above the highest.", "The zone's boundary is listed only where a wave doubles the cell. The softest mode there has 29% of its kinetic energy on Ca, 28% on O, 27% on Ge and 17% on Mn, and moves the atoms mostly along a.", "The forces are those of its calculated ferromagnetic order at 0 K."]}, "run_times": {"this_property": ["r²SCAN+U single point, 145 runs (spin-polarised): from 16 s (20 atoms, 144 k-points) to 2.4 min (40 atoms, 72 k-points) on 16 vCPUs, summing to 2.2 h.", "PBEsol+U single point (20 atoms, 48 k-points, spin-polarised): 25 s on 4 vCPUs (Intel Xeon).", "PBEsol+U single point (20 atoms, 200 k-points, spin-polarised): 11 s on 16 vCPUs (AMD EPYC).", "PBEsol+U relaxation (20 atoms, 48 k-points, spin-polarised, 5 steps): 13 s on 16 vCPUs (Intel Xeon).", "PBEsol+U single point with band energies, 2 runs (20 atoms, 200 k-points, spin-polarised): 11 s (bands at 20 k-points) and 25 s (bands at 104 k-points) on 16 vCPUs (AMD EPYC).", "PBEsol+U DFPT permittivity and Born charges with their ground state (20 atoms, 120 k-points, further k-points of its own for the field's response, spin-polarised): 57 s on 16 vCPUs (AMD EPYC).", "phonopy, phonon spectrum and thermal properties from given force constants (20 atoms): 17 s on 4 vCPUs (Intel Xeon).", "phonopy, phonon density of states from given force constants (20 atoms): 7 s on 4 vCPUs (Intel Xeon).", "phonopy, phonon dispersion from given force constants (20 atoms): 2 s on 4 vCPUs (Intel Xeon).", "Together these used 35 vCPU-hours."]}}